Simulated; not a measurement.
{"step": "SiHN(C(CH3)(NCH(CH3)2))(CH(CH3)2)* → SiN(C(CH3)(NCH(CH3)2))(CH(CH3)2)* + H*", "face": "CoSi₂(110)", "about": "Part of a network of reactions for the thermal atomic layer deposition of CoSi2 on itself. The slab was cut from the crystal at rev-vdW-DF2's lattice (a = 5.349 Å), and is 7.6 Å thick, with its lowest 60% of atoms held and Co and Si outermost. In rev-vdW-DF2 its surface energy is 16% above that of the lowest face that was tried, (111), at chemical potentials midway between those of the film's equilibria with its two neighbouring solids. In rev-vdW-DF2's tests of this slab with Cl, CO and an adatom, a finer k-mesh than the energies' moved an energy of adsorption by up to 0.03 eV (1.8%), a wider cell (where the site was the same) by 0.02 eV (1.3%), and more held layers by 0.03 eV (1.8%), where the percentages are of those energies' mean size.", "method": "Plane-wave PAW DFT in our DFT code. rev-vdW-DF2 made the structures and vibrations, from starts that learned potentials proposed, and r²SCAN+rVV10, optB88-vdW and RPBE are single points on those structures. optB88-vdW is close kin to rev-vdW-DF2, so their agreement shows little, and RPBE has no dispersion, so it binds large fragments too weakly. A star marks what is adsorbed. Each fragment is alone in its cell on a clean face, where a film that grows is crowded and rough. Energies are electronic, with no zero-point energy unless they say so. The slab is Co40Si80, with its lowest 72 atoms held, in a cell of 1.62 nm² by 27.5 Å, with a dipole correction. Its k-mesh is 2×2 shifted for structures and 2×2 shifted for energies, which are extrapolated from a Gaussian smearing of 0.2 eV. Each energy had a search for lower electronic states. rev-vdW-DF2's also tested for a magnet, and the other methods have spin only where it found one. Wavenumbers are with the slab held still, so by the reduced mass the stretch of a bond to one of its atoms is too low, by up to about half where that atom is much the lighter. Reactants and products are each at their lowest found, and apart, from runs that aren't among those timed here. Atoms count as bonded within 1.22 times the sum of their covalent radii plus 0.1 Å, and hollows of different stacking aren't told apart.", "search": "The learned potential PET-MAD began 18 scans and 40 guesses with the bonds half made, and refined the lowest, which it also tried at 24 other places. Another learned potential climbed from 32 copies of the lowest tops. DFT tried 3 of the lowest paths, and a lower one may exist. Moves between sites and conformers are taken to be faster than the step. One calculator jumped between all these structures, which is the likely cause of any warning on its trajectory's energy.", "known_errors": ["Against 15 barriers of small molecules on Ru, Rh, Ir and NiAl, derived from measurements (three are those of functionals that match molecular beams, one of them RPBE), the mean absolute error was 0.41 eV (46% of the mean size) in rev-vdW-DF2, 0.50 (55%) in r²SCAN+rVV10, 0.35 (39%) in optB88-vdW and 0.16 (18%) in RPBE. On average rev-vdW-DF2 put the 7 from the gas 0.56 eV (77%) too low, the 5 splittings on the surface 0.29 eV (31%) too low and the 3 recombinations 0.28 eV (22%) too high. In rev-vdW-DF2, 29 differences between them of over 0.2 eV (0.87 on average) were 58% off, and 86% had the right sign. So rev-vdW-DF2 missed our pass mark (0.2 eV and 25%, with differences under 50% off and 85% right in sign). RPBE met it. Trends between faces are barely tested. No measured case had a halogen, a precursor or a large ligand, or was on Mo or a silicide.", "A random 162 steps were searched again on PET-MAD alone, about three times as hard and from another seed. In rev-vdW-DF2 its top was over 0.1 eV lower (about 14% of a typical barrier) in 24, and that much higher in 11. Only 10 of the lower ones were converged saddles that lead to the products, and those were at most 0.5 eV lower.", "As a test of the program alone, VASP made r²SCAN+rVV10 single points on the same structures for 1099 steps of smaller fragments without spin. Its barriers differed from our DFT code's by a mean 0.004 eV (0.6% of their mean size), and by at most 0.03."], "outcome": "The top is a saddle that was converged on DFT's forces, with a negative curvature along its mode. DFT relaxations from its two sides gave the structures before and after it. Those could stop at 0.05 eV/Å, so either may be a shelf and no true minimum.", "top_above_the_reactants_eV": {"rev-vdW-DF2": 0.63, "r²SCAN+rVV10": 0.83, "optB88-vdW": 0.66, "RPBE": 0.1, "range": "0.73 eV, 132% of their mean size (0.20 eV without RPBE)"}, "reaction_energy_eV": {"rev-vdW-DF2": -0.55, "r²SCAN+rVV10": -0.63, "optB88-vdW": -0.41, "RPBE": -1.01, "range": "0.60 eV, 92% of their mean size (0.22 eV without RPBE)", "signs": "agree"}, "rates": {"about": "By transition-state theory, at kT/h over the highest in free energy of the top and the two sides, with no tunnelling, diffusion or count of equivalent paths. Where two fragments meet, a constant is per site, and is to be multiplied by both coverages. The adsorbate's atoms vibrate harmonically on a rigid slab, with imaginary modes and those under 50 cm⁻¹ raised to that, which understates the entropy of what is loosely bound.", "°C": [200, 300, 400], "forward": {"rev-vdW-DF2_zero_point_change_to_the_top_eV": -0.06, "rev-vdW-DF2_prefactor_over_the_top_at_300_°C_per_s": "2.4e+13", "log10_rate_constant_per_s": {"rev-vdW-DF2": [7.2, 8.4, 9.2], "r²SCAN+rVV10": [5.1, 6.6, 7.6], "optB88-vdW": [6.9, 8.1, 8.9], "RPBE": [12.9, 13.0, 13.1], "range": [7.8, 6.4, 5.5], "range_without_RPBE": [2.1, 1.8, 1.6]}}, "backward": {"rev-vdW-DF2_zero_point_change_to_the_top_eV": -0.08, "rev-vdW-DF2_prefactor_over_the_top_at_300_°C_per_s": "5.2e+12", "log10_rate_constant_per_s": {"rev-vdW-DF2": [0.9, 3.0, 4.5], "r²SCAN+rVV10": [-2.1, 0.6, 2.4], "optB88-vdW": [2.1, 4.0, 5.3], "RPBE": [1.7, 3.6, 5.0], "range": [4.2, 3.4, 2.9], "range_without_RPBE": [4.2, 3.4, 2.9]}}}, "in_rev-vdW-DF2": {"apart": {"SiHN(C(CH3)(NCH(CH3)2))(CH(CH3)2)*": "C to 1 Si; N to 1 Si; Si to 1 Co and 1 Si", "SiN(C(CH3)(NCH(CH3)2))(CH(CH3)2)*": "N to 1 Co; Si to 2 Co and 4 Si", "H*": "H to 1 Co and 1 Si"}, "along_the_path": {"before": {"eV_against_the_top_on_the_structures_mesh": -0.03, "parting_Si18–H19_Å": 1.66, "bonded": "N to 1 Si; Si to 1 Co and 2 Si; H to 1 Co"}, "top": {"eV_against_the_top_on_the_structures_mesh": 0.0, "parting_Si18–H19_Å": 2.0, "bonded": "N to 1 Si; Si to 1 Co and 2 Si; H to 1 Co"}, "after": {"eV_against_the_top_on_the_structures_mesh": -0.12, "parting_Si18–H19_Å": 2.63, "bonded": "N to 1 Si; Si to 1 Co and 2 Si; H to 1 Co and 1 Si"}}, "at_the_top": {"bonds_to_the_slab_Å": {"N6–Si(s)": [1.93], "Si18–Co(s)": [2.3], "Si18–Si(s)": [2.34, 2.36], "H19–Co(s)": [1.65]}, "own_bonds_Å": {"C1–C5": 1.5, "C5–N6": 1.33, "N6–C7": 1.49, "C7–C9": 1.53, "C7–C13": 1.53, "C5–N17": 1.36, "N17–Si18": 1.8, "N17–C20": 1.49, "C20–C22": 1.53, "C20–C26": 1.53}, "bader_charge_e": -0.5, "bader_charges_e": {"C1": 0.03, "C5": 1.0, "N6": -1.33, "C7": 0.3, "C9": 0.02, "C13": 0.02, "N17": -1.4, "Si18": 0.66, "C20": 0.33, "C22": 0.01, "C26": 0.02}, "work_function_eV": {"clean": 5.1, "with_it": 3.63}, "d_band_centre_of_the_bonded_atoms_when_clean_eV": -1.15, "largest_move_of_a_slab_atom_Å": 0.85, "wavenumbers_cm-1": "15 33 52 64 78 102 109 140 155 167 178 183 217 223 232 249 268 280 296 320 338 397 408 420 455 472 493 552 586 629 693 779 857 870 900 906 912 927 932 933 997 1009 1045 1103 1116 1127 1137 1161 1166 1297 1299 1329 1344 1351 1353 1355 1372 1373 1377 1418 1425 1427 1432 1433 1442 1447 1449 1451 1459 1495 2752 2936 2937 2940 2945 2960 2989 3004 3005 3005 3009 3012 3014 3018 3020 3020 3131", "structure_Å": "C1 0.00 0.00 5.02; H2 -0.36 0.88 5.57; H3 1.00 -0.25 5.40; H4 -0.66 -0.83 5.24; C5 0.07 0.28 3.54; N6 -0.74 -0.33 2.67; C7 -1.91 -1.16 3.08; H8 -2.42 -1.32 2.11; C9 -1.54 -2.56 3.56; H10 -0.81 -3.02 2.88; H11 -1.12 -2.60 4.58; H12 -2.44 -3.19 3.55; C13 -2.93 -0.42 3.93; H14 -3.87 -0.99 3.92; H15 -3.14 0.57 3.50; H16 -2.64 -0.28 4.98; N17 0.98 1.18 3.10; Si18 1.12 1.40 1.32; H19 2.74 0.33 0.84; C20 1.95 1.83 4.03; H21 1.51 1.77 5.04; C22 2.11 3.32 3.70; H23 2.70 3.80 4.49; H24 2.63 3.47 2.75; H25 1.13 3.82 3.64; C26 3.29 1.09 4.02; H27 3.97 1.54 4.76; H28 3.77 1.17 3.04; H29 3.16 0.02 4.25; Si(s) -0.52 -0.20 0.76; Co(s) -0.56 2.23 -0.02; Si(s) 1.69 3.22 -0.04; Co(s) 3.76 -0.67 0.02"}}, "notes": ["Whatever has over nine atoms other than H is in a wider cell than the rest. Each energy is taken against its own cell's clean slab."], "doubts": ["Some of these results are doubtful; see the notes after them."], "notes_on_the_results": {"doubts": ["On a rigid slab the saddle has no imaginary mode, so its lowest one is left out of the rates.", "The top moves an atom of the slab by 0.85 Å, so it doesn't simply lie on the face as that was cut."]}, "run_times": ["a search for a fragment's poses with the learned potential PET-MAD (149 atoms): 1,728 s on 16 vCPUs (AMD EPYC).", "a search for a step's saddles with the learned potential PET-MAD (149 atoms): 2,287 s on 16 vCPUs (AMD EPYC).", "rev-vdW-DF2 search for a saddle and its ends in our DFT code, with the learned potential PET-MAD choosing the steps, 2 runs (149 atoms): 1,212 to 2,400 s each on 16 vCPUs (AMD EPYC, Intel Xeon).", "rev-vdW-DF2 relaxation of a slab in our DFT code (120 atoms): 55 s on 16 vCPUs (AMD EPYC).", "rev-vdW-DF2 single point on a slab in our DFT code, with a search for lower electronic states, 3 runs (120 to 149 atoms): 70 to 504 s each on 16 vCPUs (AMD EPYC, Intel Xeon).", "r²SCAN+rVV10 single point on a slab in our DFT code, with a search for lower electronic states, 2 runs (120 to 149 atoms): 179 to 239 s each on 16 vCPUs (AMD EPYC).", "optB88-vdW single point on a slab in our DFT code, with a search for lower electronic states, 2 runs (120 to 149 atoms): 33 to 111 s each on 16 vCPUs (AMD EPYC).", "RPBE single point on a slab in our DFT code, with a search for lower electronic states, 2 runs (120 to 149 atoms): 34 to 49 s each on 16 vCPUs (AMD EPYC).", "searches for saddles and their ends with a learned potential, and not DFT (149 atoms): 32 s on one shared H100.", "rev-vdW-DF2 force constants of an adsorbate by finite differences in our DFT code, 5 runs (149 atoms): 775 to 1,843 s each on 16 vCPUs (AMD EPYC, Intel Xeon)."]}